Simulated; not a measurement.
{"formula": "CaCuO2", "space_group": "Pnma", "property": "Bader charges", "method": {"name": "r²SCAN+U (U = 3 eV on Cu), with Bader's analysis of the density", "program": "our DFT code", "known_error": "In our tests on over 100 crystals, our DFT code's and VASP's mean charges of an element differed by 0.01 e in the median, and by about 0.3 e at most, in perchlorates, where our DFT code's match a calculation with all the electrons."}, "notes": ["A Bader charge is not an oxidation state: in a salt it's usually smaller, and in an alloy it also counts how the atoms share the space.", "Our own script averages the atoms' charges, and gives any maximum of the density on a bond between two like atoms of a non-metal or metalloid to those atoms.", "The remaining notes are on the crystal's structure and ground state.", "In our tests on ten oxides and oxychlorides of divalent Cu, the gap in r²SCAN with a U missed measured ones by 0.4 eV on average, and was from 1.0 too narrow to 0.4 too wide.", "r²SCAN+U can choose the wrong magnetic order, or give one to a crystal that really has none."], "caution": "The crystal's structure or ground state is in some doubt; see the notes after the results.", "structure": {"cell": {"a": 5.36, "b": 3.245, "c": 10.543}, "sites": [["Ca", "4c", 0.0801, 0.25, 0.1398], ["Cu", "4c", 0.4383, 0.25, 0.8884], ["O", "4c", 0.1741, 0.25, 0.7625], ["O", "4c", 0.228, 0.25, 0.4983]], "relaxed_in": "r²SCAN+U (U = 3 eV on Cu)", "starting_structure": "a calculated one from the Alexandria database"}, "values": {"mean_charges_e": {"Ca": 1.56, "Cu": 1.08, "O": -1.32}, "mean_basin_volumes_Å3": {"Ca": 11.0, "Cu": 10.1, "O": 12.4}}, "ground_state": {"method": "r²SCAN+U", "program": "our DFT code", "energy_above_hull_meV_per_atom": 30, "magnetic_order": "antiferromagnetic"}, "notes_on_the_results": {"notes": ["The remaining notes are on the crystal's structure and ground state.", "Another structure of this formula, one from the Materials Project in space group P4/mmm, lies 18 meV per atom below the crystal.", "In rougher runs, whose k-points may differ, another magnetic order lies only 1.0 meV per Cu above the one that is given, and has a gap in r²SCAN+U that is about 0.3 eV wider."]}, "run_times": {"this_property": ["Our DFT code, r²SCAN+U single point with Bader charges (16 atoms, 216 k-points, spin-polarised): 33 s on 16 vCPUs (AMD EPYC)."]}}